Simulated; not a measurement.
{"formula": "K3Sm2TbTe6", "space_group": "C2/m", "property": "band gap", "method": {"name": "HSE06, without phonons or spin–orbit coupling, but for the values that name the coupling", "program": "our DFT code", "known_error": "In our tests on six semiconductors with 4f electrons in the core, HSE06's gap was narrower than the measured one, mostly an edge of absorption, by 0.35 eV on average and by up to 0.6."}, "notes": ["HSE06's band edges were sought on its k-mesh, at points where the ground state's bands lie at or near their edges, and where its own levels pointed to a narrower gap. So a place that symmetry doesn't fix is usually taken from those bands, and is only rough.", "Real 4f levels can lie within the gap, and absorb light below it.", "Coordinates of k are in the reciprocal axes of the conventional cell.", "The remaining notes are on the crystal's structure and ground state.", "Sm and Tb are calculated as trivalent, with their 4f electrons held in the core, so those moments and levels are left out. Their PAW files are pslibrary's, regenerated with an added f projector that was set by agreement with VASP.", "Sm's empty 4f level may really lie below the conduction band, and narrow the gap.", "The ground state's values with spin–orbit coupling are our DFT code's without it, plus the changes that VASP finds in r²SCAN, since our DFT code can't add it with our PAW files that hold 4f electrons in the core."], "caution": "The crystal's structure or ground state is in some doubt; see the notes after the results.", "values": {"band_gap_eV": 1.87, "gap_type": "indirect", "valence_top_at": "Γ", "conduction_bottom_at": "zone-boundary point k = (0.5, 0.5, −0.5)", "least_direct_gap_eV": 2.51, "least_direct_gap_at": "near k = (0, 0.84, 0)", "band_gap_with_spin_orbit_eV": 1.57, "least_direct_gap_with_spin_orbit_eV": 2.38}, "structure": {"cell": {"a": 7.811, "b": 13.53, "c": 8.514, "beta": 107.81}, "sites": [["K", "2a", 0, 0, 0], ["K", "4g", 0, 0.3321, 0], ["Sm", "4h", 0, 0.1665, 0.5], ["Tb", "2d", 0, 0.5, 0.5], ["Te", "4i", 0.242, 0, 0.7149], ["Te", "8j", 0.2363, 0.3351, 0.7145]], "relaxed_in": "r²SCAN+rVV10", "starting_structure": "a calculated one from the Alexandria database"}, "ground_state": {"method": "r²SCAN+rVV10", "program": "our DFT code", "energy_above_hull_meV_per_atom": 0, "band_gap_eV": 1.51, "band_gap_with_spin_orbit_eV": 1.21, "magnetic_order_without_4f_moments": "none"}, "notes_on_the_results": {"notes": ["The gap with spin–orbit coupling is HSE06's, less the 0.30 eV that the coupling takes from the gap in VASP's r²SCAN on this structure. That is only an estimate, and may be too wide, since VASP's band edges weren't searched for. The least direct gap with it is estimated in the same way. The coupling can't be added in our DFT code, since our PAW files with 4f electrons in the core are only scalar-relativistic.", "The remaining notes are on the crystal's structure and ground state.", "The ground state's band edges weren't searched for again with spin–orbit coupling, so its gap with that may be too wide."]}, "run_times": {"this_property": ["Our DFT code, HSE06 single point with band energies (12 atoms, 3×3×3 k-mesh, bands at 7 k-points): 3.4 min on 16 vCPUs (Intel Xeon)."]}}